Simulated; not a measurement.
{"formula": "Cs2KYbF6", "space_group": "Fm-3m", "property": "relaxed structure and formation energy", "method": {"name": "r²SCAN", "program": "our DFT code", "known_error": "On oxides and halides in our tests, it missed measured formation enthalpies by 0.07 eV per atom and volumes by 1% on average. Its competing phases and elements may have used any of our builds. Put on one zero, their energies agreed within 0.13 meV per atom in nine of ten, but about one magnetic run in fifty ended in another state."}, "notes": ["A learned potential took the relaxation's first steps, and DFT finished it. No distortion of lower symmetry was looked for, except any that an order of spins or orbitals brings, so the crystal may be unstable against one.", "The values with spin–orbit coupling rest on a further run, with no atom moved and the spins started along c. All the others leave it out. In our tests on six compounds, our DFT code and VASP differed by 0.01 eV per atom on average in the coupling's effect on the formation energy.", "The hull is built from a list of measured and predicted phases of these elements, in the same method. Most of those were relaxed by a learned potential and then loosely by DFT, which in a few left the potential's cell as it was.", "The formation energy is relative to bcc Cs, bcc K, fcc Yb and F₂ molecules.", "Our list of phases has no other structure of this formula, so none was compared.", "r²SCAN binds trivalent Yb too weakly, by about 0.6 eV for each Yb atom beyond its usual error, and divalent YbCl₂ by 0.4, in our tests against measurement. It also puts Yb's filled 4f levels too high, which narrows the gap of a compound of divalent Yb or closes it.", "Beside the open 4f shell of trivalent Ce, Eu or Yb, the gap in r²SCAN usually opens at the 4f levels, and was 4 to 8 times too narrow in our tests on five oxides.", "With spin–orbit coupling a gap in r²SCAN is usually too narrow, so it needn't be nearer the real one than the gap without.", "r²SCAN can choose the wrong magnetic order, or give one to a crystal that really has none."], "caution": "Some of these results are doubtful; see the notes after them.", "values": {"formation_energy_eV_per_atom": -3.479, "energy_above_hull_meV_per_atom": 0, "cohesive_energy_eV_per_atom": 4.43, "band_gap_eV": 1.22, "gap_is_direct": false, "least_direct_gap_eV": 1.23, "density_g_per_cm3": 4.77, "volume_Å3_per_atom": 20.62, "magnetic_order": "ferromagnetic", "kind_of_order_is_decided_in_this_method": false, "net_moment_μB_per_formula_unit": 1.0, "formation_energy_with_spin_orbit_eV_per_atom": -3.492, "band_gap_with_spin_orbit_eV": 0.9, "dimensions_of_bonding": 3, "is_polar": false, "nearest_neighbours_Å": {"Yb–F": 2.14, "K–F": 2.55, "Cs–F": 3.32}, "neighbours": {"Cs": "12 F at 3.32 Å [CsF₁₂ cuboctahedron]", "K": "6 F at 2.55 Å [KF₆ octahedron]", "Yb": "6 F at 2.14 Å [YbF₆ octahedron]", "F": "1 Yb at 2.14 Å, 1 K at 2.55 Å and 4 Cs at 3.32 Å"}, "lowest_mixture_of_other_formulas": [{"formula": "Cs3YbF6", "space_group": "P2_1/c", "share_of_atoms": 0.667, "formation_energy_eV_per_atom": -3.444, "structure_is_by_analogy": true}, {"formula": "K2YbF5", "space_group": "Pnma", "share_of_atoms": 0.267, "formation_energy_eV_per_atom": -3.611, "structure_is_by_analogy": true}, {"formula": "KF", "space_group": "Fm-3m", "share_of_atoms": 0.067, "formation_energy_eV_per_atom": -2.929, "structure_is_from": "the Materials Project"}], "energy_above_that_mixture_meV_per_atom": -25}, "structure": {"cell": {"a": 9.378}, "sites": [["Cs", "8c", 0.25, 0.25, 0.25], ["K", "4a", 0, 0, 0], ["Yb", "4b", 0.5, 0.5, 0.5], ["F", "24e", 0.2722, 0, 0]], "relaxed_in": "r²SCAN", "before_relaxation": {"source": "a guess, made by putting other elements into another crystal's structure, and relaxing or resizing it with learned potentials", "space_group": "Fm-3m", "cell": {"a": 9.341}, "sites": [["Cs", "8c", 0.25, 0.25, 0.25], ["K", "4a", 0, 0, 0], ["Yb", "4b", 0.5, 0.5, 0.5], ["F", "24e", 0.2714, 0, 0]]}}, "notes_on_the_results": {"notes": ["The lowest orders that were compared lie within 1 meV per magnetic atom of each other, so in this method the crystal would order only below about 10 K, if at all, unless other pairs of spins couple more strongly.", "The relaxed crystal is itself among the listed phases, one built by analogy with a form of Cs₂KYF₆.", "The magnetic order is undecided, since the lowest states are too close to rank with confidence.", "A distortion to a lower symmetry shifts atoms by up to 0.02 Å, which is averaged out in the structure that is given.", "The band gap is indirect, from Γ to L. Both edges of the gap belong to the minority spin. The least direct gap within one spin lies at L."]}, "run_times": {"relaxation_and_ground_state": ["The learned potential PET-MAD, first guess at the structure, which DFT may not use (10 atoms): 14 s on 4 vCPUs (AMD EPYC).", "Our DFT code, r²SCAN single point, 12 runs: from 6 s (10 atoms, 5×5×5 k-mesh, light settings) to 2.0 min (20 atoms, 54 k-points, spin-polarised, light settings) on 4 vCPUs (Intel Xeon), summing to 6.2 min.", "Our DFT code, r²SCAN single point (20 atoms, 96 k-points, spin-polarised): 19 s on 16 vCPUs (Intel Xeon).", "Our DFT code, r²SCAN relaxation, 2 runs (spin-polarised): 38 s (10 atoms, 6×6×6 k-mesh, 5 steps) and 63 s (20 atoms, 96 k-points, 4 steps) on 16 vCPUs (Intel Xeon).", "Our DFT code, r²SCAN single point, 4 runs (spin-polarised): from 11 s (10 atoms, 4×4×4 k-mesh, light settings) to 33 s (10 atoms, 6×6×6 k-mesh) on 4 vCPUs (Intel Xeon), summing to 88 s.", "Our DFT code, r²SCAN single point, 3 runs (20 atoms, spin-polarised): from 11 s (32 k-points, light settings) to 21 s (108 k-points) on 16 vCPUs (Intel Xeon), summing to 44 s.", "Our DFT code, r²SCAN relaxation (10 atoms, 50 k-points, spin-polarised, 6 steps): 31 s on 4 vCPUs (Intel Xeon).", "Our DFT code, r²SCAN single point with band energies, 2 runs (10 atoms, 6×6×6 k-mesh, spin-polarised): 12 s (bands at 60 k-points) and 14 s (bands at 27 k-points) on 16 vCPUs (Intel Xeon).", "Our DFT code, r²SCAN single point with band energies (10 atoms, 3×3×3 k-mesh, bands at 10 k-points, spin-polarised): 18 s on 4 vCPUs (Intel Xeon).", "Our DFT code, r²SCAN+SOC single point with band energies (10 atoms, 3×3×3 k-mesh, bands at 10 k-points): 60 s on 4 vCPUs (Intel Xeon).", "Our DFT code, r²SCAN+SOC single point with band energies (10 atoms, 3×3×3 k-mesh, with a search for the band edges over many further k-points): 27 s on 16 vCPUs (Intel Xeon).", "Together these used 97 vCPU-minutes."]}}